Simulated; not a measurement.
{"formula": "SrAu2P4", "space_group": "Fddd", "property": "spin–orbit splittings at the band edges", "method": {"name": "r²SCAN with spin–orbit coupling", "program": "dft", "known_error": "In our tests on 11 semiconductors with no atom heavier than tellurium, r²SCAN's split-off energies were typically 5% under the measured ones (in Carrier and Wei, arXiv:cond-mat/0403409), while its gaps are usually too narrow, and its spin splittings have had only one test against measurement (Sakano et al., arXiv:1205.3005)."}, "notes": ["The bands, and so the gap, were made self-consistent with spin–orbit coupling, with no atom moved.", "The crystal has an inversion, which with time reversal keeps every level twofold, so no band's spins are split.", "Coordinates of k are in the reciprocal axes of the conventional cell."], "caution": "Some of these results are doubtful; see the notes after them.", "values": {"r²SCAN_gap_without_the_coupling_eV": 0.16, "r²SCAN_gap_with_the_coupling_eV": 0.21, "valence_top_at": "near k = (0.5, 0.5, 0.3)", "conduction_bottom_at": "near k = (0.71, 0, 0)", "valence_spin_splitting_meV": 0, "valence_spin_splitting_coefficient_α_eV_Å": 0, "conduction_spin_splitting_meV": 0, "conduction_spin_splitting_coefficient_α_eV_Å": 0}, "structure": {"origin_choice": 2, "cell": {"a": 6.182, "b": 9.184, "c": 21.999}, "sites": [["Sr", "8a", 0.125, 0.125, 0.125], ["Au", "16g", 0.125, 0.125, 0.2949], ["P", "32h", 0.0551, 0.014, 0.5476]], "relaxed_in": "r²SCAN", "starting_structure": "a calculated one, made by putting other elements into a structure from the Materials Project or the Crystallography Open Database and relaxing it with the learned potential PET-OMat"}, "ground_state": {"method": "r²SCAN", "program": "dft", "energy_above_hull_meV_per_atom": 22, "magnetic_order": "none"}, "notes_on_the_results": {"notes": ["In so narrow a gap the coupling may have inverted the bands, which this calculation doesn't check.", "Without the coupling, neither edge is a threefold level that lies clear of the other bands, so no split-off energy is given.", "The remaining notes are on the crystal's structure and ground state.", "In r²SCAN, a gap as narrow as this crystal's is often half the real one, or less."]}, "run_times": {"this_property": ["r²SCAN+SOC single point with band energies (14 atoms, 48 k-points, with a search for the band edges over many further k-points): 18 s on 16 vCPUs (AMD EPYC)."]}}